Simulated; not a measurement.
{"formula": "Ag2Ga2TeS3", "space_group": "C2", "property": "surface energy and band edges", "of": {"face": "(1 1 -1)", "terminations": ["S, with Ga at 0.11 Å beneath it as cut", "AgGaTeS, with AgS at 1.93 Å beneath it as cut"]}, "method": {"name": "r²SCAN on a slab", "program": "dft"}, "notes": ["The cut breaks 4.4 Ga–S (2.30 to 2.31 Å), 2.2 Ag–S (2.58 Å) and 2.2 Ag–Te (2.79 Å) bonds per nm², for the two new faces together.", "The slab's two sides differ, so its energy and stress are their means, and any pair of numbers is in the order of the terminations.", "The slab is bare and stoichiometric. A learned potential (PET-OMat) chose its cut.", "The values leave out spin–orbit coupling.", "The remaining notes are on the crystal's structure and ground state.", "r²SCAN puts Cu's and Ag's filled d levels too high, so such a compound's gap is typically 0.6 to 1.1 eV too narrow, and can close."], "caution": "Some of these results are doubtful; see the notes after them.", "values": {"mean_surface_energy_J_per_m2": null, "ionisation_energy_eV": null, "electron_affinity_eV": null}, "structure": {"cell": {"a": 12.124, "b": 5.797, "c": 6.044, "beta": 117.53}, "sites": [["Ag", "4c", 0.143, 0, 0.8735], ["Ga", "4c", 0.1292, 0.4557, 0.3928], ["Te", "2a", 0, 0.703, 0], ["S", "2b", 0, 0.2462, 0.5], ["S", "4c", 0.2492, 0.7123, 0.7033]], "relaxed_in": "r²SCAN", "starting_structure": "a calculated one, made by putting other elements into a structure from the Materials Project or the Crystallography Open Database and relaxing it with the learned potential PET-OMat", "slab": {"atoms": 40, "thickness_A": 20.9, "surface_cell": {"a": 6.72, "b": 6.91, "gamma": 104.2}}}, "ground_state": {"method": "r²SCAN", "program": "dft", "energy_above_hull_meV_per_atom": 25, "magnetic_order": "none"}, "notes_on_the_results": {"notes": ["As cut, the slab has an electric field inside, from a polar cut or from charge that passes between its sides, and it wasn't relaxed. Another termination of this face needn't have one. Such a field tilts a slab's levels, and makes its energy depend on its thickness. So its figures are unreliable, and none is given as a value."], "on_the_method": {"known_error": "None applies, since it gives no value."}}, "run_times": {"this_property": ["The learned potential PET-OMat, first guess at the structure, which DFT may not use (8 atoms): 7 s on 4 vCPUs (Intel Xeon).", "The learned potential PET-OMat, screening and relaxations of candidate slabs, 4 runs (at most 128 atoms): from 44 s (1 face) to 7.8 min (15 faces) on 16 vCPUs (AMD EPYC), summing to 11 min.", "r²SCAN single point, 10 runs (cell with vacuum): from 19 s to 34 s (both of those: 32 atoms, 12 k-points) on 16 vCPUs (AMD EPYC), summing to 4.3 min.", "r²SCAN single point, 6 runs: from 12 s (8 atoms, 54 k-points) to 29 s (24 atoms, 6 k-points, cell with vacuum) on 4 vCPUs (AMD EPYC), summing to 2.0 min.", "r²SCAN relaxation in a fixed cell, 4 runs (9 k-points, cell with vacuum): from 21 s (24 atoms, 5 steps) to 46 s (32 atoms, 5 steps) on 16 vCPUs (AMD EPYC), summing to 2.2 min.", "r²SCAN single point with band energies, 2 runs (32 atoms, 12 k-points, bands at 29 k-points, cell with vacuum): 64 to 71 s each on 16 vCPUs (AMD EPYC).", "r²SCAN single point with band energies, 2 runs (8 atoms, bands at 1 k-point): 12 s (48 k-points) and 14 s (75 k-points) on 4 vCPUs (AMD EPYC).", "HSE06 single point with band energies (8 atoms, 75 k-points, bands at 3 k-points): 38 s on 16 vCPUs (AMD EPYC).", "HSE06 single point, 2 runs (24 atoms, 6 k-points, cell with vacuum): 5.2 to 6.9 min each on 16 vCPUs (AMD EPYC).", "Together these used 8.8 vCPU-hours.", "These runs were for 6 cuts of its faces together."]}}